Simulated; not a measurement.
{"formula": "GeS2", "space_group": "I4_1/acd", "property": "point defect", "of": {"defect": "N on S's site", "site": ["S", "16e", 0.2125, 0, 0.25]}, "method": {"name": "r²SCAN+rVV10 supercell at one k-point, searched from several starting structures in PBEsol, corrected for its size, and set against HSE06's band edges", "program": "VASP 6.6.1, with our DFT code for the band edges and the permittivity, and pydefect 0.10.1 for the correction", "known_error": "Twenty-four acceptors' levels were 0.26 eV from measured ones on average, and mostly too deep; formation energies were 0.5 eV off for Schottky and Frenkel pairs, nearly all in halides, and a like calculation of neutral oxygen vacancies was 0.8 eV off."}, "notes": ["Only the nearest neighbours are listed, so longer bonds may be left out.", "The remaining notes are on the crystal's structure and ground state.", "The gap in r²SCAN+rVV10 is typically 20 to 30% too narrow, by our tests."], "caution": "Some of these results are doubtful; see the notes after them.", "structure": {"origin_choice": 2, "cell": {"a": 11.046, "c": 18.837}, "sites": [["Ge", "32g", 0.0943, 0.1247, 0.3109], ["S", "16d", 0, 0.25, 0.0137], ["S", "16e", 0.2125, 0, 0.25], ["S", "32g", 0.0307, 0.0136, 0.8759]], "relaxed_in": "r²SCAN+rVV10", "starting_structure": "a calculated one from the Materials Project"}, "values": {"stable_charges": null, "transition_levels": null, "formation_energy_with_fermi_level_at_valence_band_top_eV": null, "formation_energy_with_fermi_level_in_mid_gap_eV": null}, "ground_state": {"method": "r²SCAN+rVV10", "program": "our DFT code", "energy_above_hull_meV_per_atom": 0, "magnetic_order": "none"}, "notes_on_the_results": {"notes": ["Charges from +1 to −1 were calculated, in a supercell of 48 atoms whose images lie 11.0 Å apart. There, at one mean-value k-point, away from Γ, VASP relaxed ten defect structures with PBEsol, and then, with r²SCAN+rVV10, the best at each charge that the defect held. A relaxation stops, often at its first step in the second functional, once it is predicted to gain under 4 meV more in the first or 8 meV in the second, and that gain is counted. One that runs out of steps may have up to 50 meV left. The size correction (after Kumagai and Oba) uses a static permittivity of 6.4 to 6.8 by axis. Of three sites it is on the one that is lowest at a charge of −1, by 0.10 and 0.14 eV in PBEsol. Its other charges were started only there, and on another site its levels may differ.", "The band edges are HSE06's, by our DFT code, 3.4 eV apart. Aligned by the mean electrostatic potential, HSE06's valence-band top lies 0.47 eV below r²SCAN+rVV10's, and its conduction-band bottom 0.31 eV above r²SCAN+rVV10's, whose gap is 2.58 eV with the supercell's settings. Unless it is said below, a deep level stays put while those edges move, so its depth changes by that edge's shift.", "The defect's levels aren't settled, since at a charge of +1 the whole cell rearranged. Started from the same rearrangement, the perfect supercell gains nothing that matters in PBEsol, so the rearrangement is the defect's own, and reaches too far for this cell.", "The study goes on without counting those runs of the defect, so none of the numbers below is settled. As the Fermi level rises through the gap, the defect's charge goes from 0 to −1. (0/−1) lies 1.24 eV above the valence-band top and 2.12 eV below the conduction-band bottom. A missing state could only deepen the acceptor level.", "At a charge of −1, it has 2 Ge at 1.79 Å, where S had 2 Ge at 2.22 Å, and lies 0.4 Å off the site. At a charge of 0, with one unpaired electron and 82% of the atoms' spin on one N, it has 2 Ge at 1.87 Å, where S had 2 Ge at 2.22 Å, and lies 0.5 Å off the site.", "Formation energy, not settled: 2.55 eV with the Fermi level in mid-gap (2.98 eV at the valence-band top and 0.87 eV at the conduction-band bottom), under the conditions of growth that favour the defect most, with chemical potentials, counted from the elements at 0 K, of −1.03 eV for N and −0.60 eV for S, in equilibrium with elemental Ge and N₂ gas at 1000 K and 1 bar.", "At a charge of 0 the defect can capture an electron from the conduction-band bottom, which frees 2.12 eV. Its luminescence isn't settled, since its levels aren't, so these numbers are only for information. The atoms then move, by 2.1 amu^½ Å in mass-weighted distance, and give 0.50 eV to phonons, so the emission peaks at 1.62 eV. Of that relaxation, 0.09 eV is the correction for the cell's size, mostly for the ions' polarisation beyond it. The motion and its forces are only those within the cell. By the forces that set off that motion, the phonons' mean energy is 44 meV, and so the Huang–Rhys factor is 11. That makes the band 0.35 eV wide at half its height in the cold, and 0.42 eV at 300 K. The two states' parabolas cross 1.3 eV up, which is the classical barrier to capture without light. Any error in HSE06's gap passes into these energies.", "At a charge of +1 at least one starting structure didn't settle, or rearranged the whole cell, and is left out.", "These further numbers aren't settled. Another state at a charge of +1 isn't counted, since the whole cell rearranged. If it is counted, then by r²SCAN+rVV10's own states, at +1, 0 and −1, the uncounted state at a charge of +1 misses being stable by 0.82 eV.", "Another form of this crystal is 2 meV per atom lower, so this one may be unstable to a distortion that this supercell can't hold."]}, "run_times": {"this_property": ["Our DFT code, r²SCAN single point (48 atoms, 2×2×2 k-mesh): 22 s on 4 vCPUs (AMD EPYC).", "Our DFT code, r²SCAN single point (48 atoms, 32 k-points): 20 s on 16 vCPUs (AMD EPYC).", "Our DFT code, r²SCAN single point with band energies, 4 runs (48 atoms): from 15 s (16 k-points, bands at 4 k-points) to 40 s (2×2×2 k-mesh, bands at 31 k-points) on 16 vCPUs (AMD EPYC), summing to 99 s.", "Our DFT code, HSE06 single point with band energies (48 atoms, 9 k-points, bands at 2 k-points): 3.8 min on 32 vCPUs (AMD EPYC).", "Our DFT code, r²SCAN DFPT Γ-point phonons, permittivity and Born charges with their ground state (48 atoms, 16 k-points, further k-points of its own for the field's response): 4.5 min on 16 vCPUs (AMD EPYC).", "pydefect, finite-size charge corrections, 13 runs: 2 to 3 s each on 4 vCPUs, summing to 30 s.", "Its runs, timed or not, include those on the perfect crystal, and any on an element, but not those behind its hull of competing phases."]}}